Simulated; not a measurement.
{"fragment": "SiCl2OCH(CH3)2", "formula": "SiC3H7OCl2", "face": "Ti₅Si₃(0001)", "about": "Part of a network of reactions for the thermal atomic layer deposition of Ti5Si3 on itself. The slab was cut from the crystal at rev-vdW-DF2's lattice (a = 7.444, c = 5.105 Å), and is 7.7 Å thick, with its lowest 53% of atoms held and Si and Ti outermost. In rev-vdW-DF2 it had the lowest surface energy of 13 endings of 3 low-index faces that aren't polar, each in its smallest cell, at chemical potentials midway between those of the film's equilibria with its two neighbouring solids. It's a magnet in rev-vdW-DF2, with up to 0.3 μB on an atom, and the learned potentials that proposed its structures take no spin. In rev-vdW-DF2's tests of this slab with Cl, CO and an adatom, a finer k-mesh than the energies' moved an energy of adsorption by up to 0.005 eV (0.2%), and more held layers by 0.08 eV (3.8%), where the percentages are of those energies' mean size. The moments lie in the slab's held underside, and the calculated crystal has none. They vary by a few μB a cell with the method and the k-mesh, at little cost in energy. r²SCAN+rVV10 would make the clean slab a stronger magnet, and 10 meV an atom lower than without spin, but that state isn't used.", "method": "Plane-wave PAW DFT. rev-vdW-DF2 made the structures and vibrations, from starts that learned potentials proposed, and r²SCAN+rVV10, optB88-vdW and RPBE are single points on those structures. optB88-vdW is close kin to rev-vdW-DF2, so their agreement shows little, and RPBE has no dispersion, so it binds large fragments too weakly. A star marks what is adsorbed. Each fragment is alone in its cell on a clean face, where a film that grows is crowded and rough. Energies are electronic, with no zero-point energy unless they say so. The slab is Ti54Si36, with its lowest 48 atoms held, in a cell of 1.44 nm² by 27.5 Å, with a dipole correction. Its k-mesh is 2×2 shifted for structures and 3×3 shifted for energies, which are extrapolated from a Gaussian smearing of 0.2 eV. Each energy had a search for lower electronic states. rev-vdW-DF2's also tested for a magnet, and the other methods have spin only where it found one. Free molecules and solids were relaxed in rev-vdW-DF2 too, in cells and meshes of their own, and each method has one cutoff for them and the slab. Atoms count as bonded within 1.22 times the sum of their covalent radii plus 0.1 Å, and hollows of different stacking aren't told apart. Wavenumbers are with the slab held still, so by the reduced mass the stretch of a bond to one of its atoms is too low, by up to about half where that atom is much the lighter.", "search": "The learned potential PET-MAD relaxed 112 starts, which were made by docking it at random sites. It then tried 96 changes to the lowest. Another learned potential relaxed 144 more starts. DFT relaxed 5 of the proposed structures.", "known_errors": ["Against 9 binding energies of H, O and small molecules on Ru, Rh and Ir, derived from measurements, the mean absolute error was 0.33 eV (29% of the mean size) in rev-vdW-DF2, 0.49 (43%) in r²SCAN+rVV10, 0.33 (29%) in optB88-vdW and 0.29 (25%) in RPBE. In rev-vdW-DF2, all of them were too strong. RPBE's error is mostly that of NH₃ and two alkanes, which it binds too weakly or not at all. In rev-vdW-DF2, 7 differences between them of over 0.2 eV (0.61 on average) were 25% off, and 100% had the right sign. So rev-vdW-DF2 missed our pass mark (0.2 eV and 25%, with differences under 50% off and 85% right in sign). Trends between faces are barely tested. No measured case had a halogen, a precursor or a large ligand, or was on Mo or a compound.", "A random 75 early fragments were searched again, about three times as hard and from another seed. In rev-vdW-DF2 that found a state over 0.1 eV lower (3% of a mean formation energy) in 6 of them, by at most 0.8 eV. The larger ones among them had had about 50 to 65 starts on PET-MAD, where later ones have 112."], "first_starts_that_became_something_else_on_PET-MAD": {"SiClOCH(CH3)2* + Cl*": 38, "SiOCH(CH3)2* + 2 Cl*": 4}, "formation_energy_eV": {"reaction": "3 CH4(g) + H2O(g) + SiH4(g) + 2 HCl(g) → SiCl2OCH(CH3)2* + 6.5 H2(g)", "rev-vdW-DF2": -3.31, "r²SCAN+rVV10": -3.29, "optB88-vdW": -3.44, "RPBE": -0.91, "range": "2.53 eV, 92% of their mean size (0.15 eV without RPBE)", "signs": "agree"}, "in_rev-vdW-DF2": {"bonded": "O to 1 Ti; Si to 3 Ti; Cl to 1 Ti (×2)", "bonds_to_the_slab_Å": {"O11–Ti(s)": [2.2], "Si12–Ti(s)": [2.58, 2.59, 2.59], "Cl13–Ti(s)": [2.73], "Cl14–Ti(s)": [2.73]}, "own_bonds_Å": {"C1–C5": 1.52, "C5–C7": 1.52, "C5–O11": 1.47, "O11–Si12": 1.68, "Si12–Cl13": 2.14, "Si12–Cl14": 2.14}, "bader_charge_e": -0.84, "bader_charges_e": {"C1": 0.03, "C5": 0.44, "C7": 0.02, "O11": -1.37, "Si12": 1.44, "Cl13": -0.73, "Cl14": -0.73}, "work_function_eV": {"clean": 4.54, "with_it": 4.11}, "d_band_centre_of_the_bonded_atoms_when_clean_eV": 0.95, "moment_of_the_cell_μB": {"clean": 2.07, "with_it": 0.34}, "largest_move_of_a_slab_atom_Å": 0.15, "wavenumbers_cm-1": "32 74 76 79 91 103 130 131 149 186 188 220 245 337 348 403 428 447 452 648 859 907 917 928 1078 1126 1159 1314 1327 1355 1368 1425 1427 1438 1449 2932 2940 2944 3008 3014 3020 3023", "poses_and_their_eV_above_it_on_the_structures_mesh": [["O to 1 Ti; Si to 3 Ti; Cl to 1 Ti (×2)", 0.0], ["O to 1 Ti; Si to 3 Ti; Cl to 1 Ti (×2)", 0.04], ["O to 1 Ti; Si to 3 Si and 4 Ti; Cl to 1 Ti (×2)", 0.64], ["O to 1 Ti; Si to 3 Si and 4 Ti; Cl to 1 Ti (×2)", 0.79]], "structure_Å": "C1 0.00 0.00 3.55; H2 0.90 0.63 3.46; H3 0.03 -0.77 2.76; H4 0.02 -0.50 4.53; C5 -1.26 0.84 3.42; H6 -1.25 1.65 4.17; C7 -2.55 0.05 3.51; H8 -2.61 -0.45 4.49; H9 -2.58 -0.72 2.72; H10 -3.42 0.71 3.39; O11 -1.22 1.51 2.11; Si12 -1.22 3.13 1.65; Cl13 0.47 4.03 2.61; Cl14 -2.91 4.02 2.62; Ti(s) -1.22 1.20 -0.07; Ti(s) -2.85 4.09 -0.12; Ti(s) 0.40 4.09 -0.12"}, "doubts": ["Some of these results are doubtful; see the notes after them."], "notes_on_the_results": {"doubts": ["It has no spin in r²SCAN+rVV10, which would make the slab a stronger magnet. Its energy includes rev-vdW-DF2's change with spin less the clean slab's, of -0.01 eV.", "It had the program's warning on its electronic state: unconfirmed state."]}, "run_times": ["a search for a fragment's poses with the learned potential PET-MAD (104 atoms): 1,379 s on 16 vCPUs (Intel Xeon).", "relaxations with a learned potential, and not DFT (104 atoms): 38 s on one shared H100.", "rev-vdW-DF2 relaxation of a slab, 6 runs (90 to 104 atoms): 360 to 2,774 s each on 16 vCPUs (AMD EPYC, Intel Xeon).", "rev-vdW-DF2 single point on a slab, with a search for lower electronic states, 4 runs (90 to 104 atoms): 84 to 3,225 s each on 16 vCPUs (AMD EPYC).", "r²SCAN+rVV10 single point on a slab, with a search for lower electronic states, 2 runs (90 to 104 atoms): 168 to 490 s each on 16 vCPUs (AMD EPYC, Intel Xeon).", "optB88-vdW single point on a slab, with a search for lower electronic states (90 atoms): 2,312 s on 16 vCPUs (Intel Xeon).", "RPBE single point on a slab, with a search for lower electronic states (90 atoms): 973 s on 16 vCPUs (AMD EPYC).", "rev-vdW-DF2 single point on a slab, with a search for lower electronic states (104 atoms): 1,166 s on 32 vCPUs (AMD EPYC).", "rev-vdW-DF2 force constants of an adsorbate by finite differences in the DFT code, 3 runs (104 atoms): 1,625 to 3,600 s each on 16 vCPUs (Intel Xeon).", "optB88-vdW single point on a slab, with a search for lower electronic states (104 atoms): 1,351 s on 32 vCPUs (AMD EPYC).", "RPBE single point on a slab, with a search for lower electronic states (104 atoms): 890 s on 32 vCPUs (AMD EPYC)."]}